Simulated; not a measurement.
{"formula": "RbTiI3", "space_group": "P1", "property": "spontaneous polarisation and its reversal", "method": {"name": "r²SCAN+U+rVV10 (U = 1.4 eV on Ti), by the Berry phase along a path from a relaxed non-polar structure, at 0 K", "program": "The DFT code, with our own scripts for that structure, the path, the branch and the barrier", "known_error": "In our tests on 22 ferroelectric phases, the polarisation at 0 K was typically 28% from the one measured at finite temperature and usually too high, by half or more in all five with barriers under 5 meV per atom. At worst it was 6.6 times the measured one in SrBi₂Ta₂O₉ and 3.5 times in Sn₂P₂S₆, or 1.9 and 2.3 times other published values, which we took up only after seeing those misses. No measurement tests the barrier or the field."}, "notes": ["References were sought only in the crystal's primitive cell. An antipolar order that needs a larger cell wasn't tried, and could lie far lower, even below the crystal.", "The values leave out spin–orbit coupling.", "The remaining notes are on the crystal's structure and ground state.", "In our tests on five chlorides and bromides, the gap in r²SCAN with a U was up to 1.5 eV too narrow.", "r²SCAN+U+rVV10 can choose the wrong magnetic order, or give one to a crystal that really has none.", "With a U, an order of the d orbitals can distort a crystal far more than it really does."], "structure": {"cell": {"a": 6.936, "b": 13.943, "c": 24.178, "alpha": 89.93, "beta": 89.96, "gamma": 89.87}, "sites": [["Rb", "1a", 0, 0, 0], ["Rb", "1a", 0.0001, 0.0038, 0.3411], ["Rb", "1a", 0.0014, 0.4893, 0.1717], ["Rb", "1a", 0.0006, 0.4988, 0.4996], ["Rb", "1a", 0.0011, 0.5037, 0.8405], ["Rb", "1a", 0.003, 0.9909, 0.6715], ["Rb", "1a", 0.4977, 0.6574, 0.0002], ["Rb", "1a", 0.5003, 0.1584, 0.5008], ["Rb", "1a", 0.5004, 0.6728, 0.6698], ["Rb", "1a", 0.5006, 0.1733, 0.1704], ["Rb", "1a", 0.5033, 0.6624, 0.341], ["Rb", "1a", 0.5041, 0.164, 0.8407], ["Ti", "1a", 0.1991, 0.831, 0.5036], ["Ti", "1a", 0.1995, 0.331, 0.0039], ["Ti", "1a", 0.2006, 0.8314, 0.8373], ["Ti", "1a", 0.204, 0.3312, 0.3374], ["Ti", "1a", 0.3539, 0.3314, 0.671], ["Ti", "1a", 0.3551, 0.8313, 0.171], ["Ti", "1a", 0.6984, 0.8313, 0.8374], ["Ti", "1a", 0.7012, 0.8308, 0.5035], ["Ti", "1a", 0.7017, 0.3311, 0.0036], ["Ti", "1a", 0.7017, 0.3312, 0.3375], ["Ti", "1a", 0.8539, 0.3312, 0.671], ["Ti", "1a", 0.8551, 0.8311, 0.171], ["I", "1a", 0.1038, 0.2704, 0.58], ["I", "1a", 0.1041, 0.4982, 0.6865], ["I", "1a", 0.1048, 0.7719, 0.0796], ["I", "1a", 0.1054, 0.9979, 0.1873], ["I", "1a", 0.1066, 0.2231, 0.7462], ["I", "1a", 0.108, 0.7219, 0.2456], ["I", "1a", 0.4468, 0.9277, 0.4237], ["I", "1a", 0.4473, 0.9321, 0.7584], ["I", "1a", 0.4494, 0.4052, 0.0911], ["I", "1a", 0.4489, 0.4269, 0.9233], ["I", "1a", 0.449, 0.8979, 0.9274], ["I", "1a", 0.4499, 0.6627, 0.4958], ["I", "1a", 0.4506, 0.1629, 0.9949], ["I", "1a", 0.4508, 0.4311, 0.258], ["I", "1a", 0.4508, 0.9042, 0.5914], ["I", "1a", 0.4522, 0.3987, 0.4272], ["I", "1a", 0.4517, 0.6627, 0.8256], ["I", "1a", 0.4552, 0.1625, 0.3263], ["I", "1a", 0.603, 0.4391, 0.5956], ["I", "1a", 0.604, 0.9405, 0.0962], ["I", "1a", 0.6053, 0.1644, 0.6552], ["I", "1a", 0.6063, 0.3923, 0.7619], ["I", "1a", 0.6066, 0.6646, 0.1543], ["I", "1a", 0.6073, 0.8907, 0.2623], ["I", "1a", 0.9458, 0.9995, 0.8458], ["I", "1a", 0.9492, 0.4994, 0.3454], ["I", "1a", 0.949, 0.7592, 0.7493], ["I", "1a", 0.9488, 0.763, 0.414], ["I", "1a", 0.949, 0.9996, 0.515], ["I", "1a", 0.9504, 0.2302, 0.0828], ["I", "1a", 0.9495, 0.4996, 0.0159], ["I", "1a", 0.9513, 0.2625, 0.9144], ["I", "1a", 0.9509, 0.7353, 0.9177], ["I", "1a", 0.9524, 0.258, 0.2498], ["I", "1a", 0.952, 0.7292, 0.5822], ["I", "1a", 0.9542, 0.2362, 0.4181]], "relaxed_in": "r²SCAN+U+rVV10 (U = 1.4 eV on Ti)", "starting_structure": "a measured one from the Crystallography Open Database"}, "values": {"spontaneous_polarisation_μC_per_cm2": 0, "switching_barrier_upper_bound_meV_per_atom": null, "polar_well_depth_upper_bound_meV_per_atom": null, "ideal_switching_field_upper_bound_MV_per_cm": null, "reference_band_gap_eV": 2.11, "reference_energy_above_the_crystal_meV_per_atom": null, "reference_structure": {"space_group": "P-1", "cell": {"a": 6.954, "b": 14.031, "c": 24.206, "alpha": 90.49, "beta": 97.94, "gamma": 92.77}, "sites": [["Rb", "2i", 0.235, 0.3267, 0.6666], ["Rb", "2i", 0.2365, 0.3272, 0.3328], ["Rb", "2i", 0.2373, 0.3269, 0.9986], ["Rb", "2i", 0.2367, 0.8264, 0.1659], ["Rb", "2i", 0.2369, 0.8279, 0.8325], ["Rb", "2i", 0.2377, 0.827, 0.4986], ["Ti", "1a", 0, 0, 0], ["Ti", "1d", 0.5, 0, 0], ["Ti", "1g", 0, 0.5, 0.5], ["Ti", "1h", 0.5, 0.5, 0.5], ["Ti", "2i", 0.0009, 0.0001, 0.3332], ["Ti", "2i", 0.0008, 0.5003, 0.8332], ["Ti", "2i", 0.4991, 0.4997, 0.1668], ["Ti", "2i", 0.4991, 0.9999, 0.6668], ["I", "2i", 0.2102, 0.0656, 0.9102], ["I", "2i", 0.2099, 0.5648, 0.0768], ["I", "2i", 0.2102, 0.565, 0.41], ["I", "2i", 0.2108, 0.0649, 0.5769], ["I", "2i", 0.2116, 0.5651, 0.7432], ["I", "2i", 0.2126, 0.0648, 0.2432], ["I", "2i", 0.2359, 0.3321, 0.1769], ["I", "2i", 0.2355, 0.8323, 0.6771], ["I", "2i", 0.2374, 0.8323, 0.3434], ["I", "2i", 0.2381, 0.3323, 0.5104], ["I", "2i", 0.2377, 0.3326, 0.843], ["I", "2i", 0.2379, 0.8323, 0.01], ["I", "2i", 0.3009, 0.0988, 0.7469], ["I", "2i", 0.3015, 0.1004, 0.0794], ["I", "2i", 0.3013, 0.5994, 0.2467], ["I", "2i", 0.3014, 0.6008, 0.5793], ["I", "2i", 0.3024, 0.099, 0.4133], ["I", "2i", 0.3029, 0.5999, 0.913]]}}, "ground_state": {"method": "r²SCAN+U+rVV10", "program": "dft", "energy_above_hull_meV_per_atom": 0, "magnetic_order": "ferrimagnetic"}, "notes_on_the_results": {"notes": ["The polarisation is under 0.3 μC/cm², which the calculation doesn't resolve, and is given as 0. The polarisation is the change from the reference, a non-polar structure halfway to the reversed crystal, on the one branch that the Berry phase follows over 8 points of a path from there to the crystal, which are interpolated and not relaxed. It is the charge that this route carries, and one that moves other atoms, or turns whole molecules, can give another size or the opposite sign.", "Relaxed with its symmetry held, the reference came out 0.1 meV per atom below the crystal. It is given with its own axes, origin and order of sites.", "The barrier to reversal came out as 2.5 meV per atom, which is the rise out of the reference, since that lies lower. The crystal needs only 2.4 meV per atom, or less, to fall into it, over a hump at 40% of the way. The points between the two are interpolated and not relaxed, and another route could be easier.", "No switching field is given, since the polarisation is under 1 μC/cm².", "The path has a gap at every point that was calculated.", "With a U this crystal's electrons have several states, which weren't searched again in the reference. That could therefore lie lower, so its energy, the barrier, the well's depth and the field aren't given as values. Where a reference slides back into the crystal, it is relaxed again from a symmetric filling of the orbitals, which can leave it tens of meV per atom too high.", "The remaining notes are on the crystal's structure and ground state.", "The crystal's structure is within 0.1 Å of space group P6_3.", "The crystal's relaxation began in space group P6_3cm with 30 atoms in the primitive cell, and didn't keep that symmetry.", "Its opposed Ti moments are equal, as in an antiferromagnet, and it counts as ferrimagnetic only because no symmetry relates their sites."]}, "run_times": {"this_property": ["r²SCAN+U+rVV10 relaxation, 6 runs (60 atoms, spin-polarised): from 3.5 min (6 k-points, 2 steps) to 14 min (6 k-points, 9 steps) on 16 vCPUs (AMD EPYC), summing to 51 min.", "r²SCAN+U+rVV10 single point with band energies, 3 runs (60 atoms, 20 k-points, spin-polarised): from 14 min (bands at 29 k-points) to 25 min (bands at 53 k-points) on 16 vCPUs (AMD EPYC), summing to 60 min.", "r²SCAN+U+rVV10 single point with Berry-phase polarisation, 8 runs (60 atoms, 16 k-points, spin-polarised): 3.6 to 16 min each on 16 vCPUs, summing to 67 min.", "Together these used 47 vCPU-hours."]}}